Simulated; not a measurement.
{"formula": "Au6ZnIn", "space_group": "Fmmm", "property": "plasma frequency and Fermi velocity", "method": {"name": "r²SCAN", "program": "The DFT code and BoltzTraP2 26.3.1", "known_error": "In our tests on 28 metals, its plasma frequencies missed the measured ones by 13% in the median and were mostly too high, most of all in the magnets Fe and FeSn, at 1.7 and 2.6 times the measured."}, "notes": ["BoltzTraP2 interpolated the bands from 1718 irreducible k-points. The sums over the Fermi surface are at 300 K, without spin–orbit coupling. The plasma frequency is Drude's, unscreened. All electrons are taken to have one mean free path λ, which isn't calculated. Correlations that make electrons heavier are left out."], "values": {"plasma_frequency_eV": 8.09, "rms_fermi_velocity_1e5_m_per_s": 11.7, "resistivity_times_mean_free_path_1e-16_ohm_m2": 9.13, "lowest_plasma_frequency_eV": 7.5, "highest_plasma_frequency_eV": 8.39, "resistivity_times_mean_free_path_along_best_axis_1e-16_ohm_m2": 8.66, "resistivity_times_mean_free_path_along_worst_axis_1e-16_ohm_m2": 10.2}, "structure": {"cell": {"a": 6.965, "b": 7.192, "c": 11.397}, "sites": [["Au", "8i", 0, 0, 0.2422], ["Au", "16j", 0.25, 0.25, 0.1231], ["Zn", "4a", 0, 0, 0], ["In", "4b", 0, 0, 0.5]], "relaxed_in": "r²SCAN", "starting_structure": "a calculated one from the Alexandria database"}, "ground_state": {"method": "r²SCAN", "program": "dft", "energy_above_hull_meV_per_atom": 47, "magnetic_order": "none"}, "notes_on_the_results": {"notes": ["The plasma frequency is 8.39 eV along b, 8.35 along a and 7.50 along c, with a root mean square of 8.09. On their own k-mesh, these sums have 0.32 states per eV and atom at the Fermi level.", "The resistivity times λ is 8.66 × 10⁻¹⁶ Ω m² along b, 8.69 along a and 10.2 along c, with a harmonic mean of 9.13."]}, "run_times": {"this_property": ["r²SCAN single point with band energies (8 atoms, 360 k-points, bands at 102 k-points): 20 s on 4 vCPUs (AMD EPYC).", "r²SCAN single point with band energies, 7 runs (8 atoms, 360 k-points): from 13 s (bands at 251 k-points) to 22 s (bands at 320 k-points) on 16 vCPUs, summing to 2.2 min.", "BoltzTraP2, band interpolation and Boltzmann transport, 4 runs (8 atoms, 5 bands): from 9 s (102 irreducible k-points) to 25 s (1,718 irreducible k-points) on 4 vCPUs (AMD EPYC), summing to 56 s.", "Together these used 40 vCPU-minutes."]}}